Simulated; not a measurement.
{"formula": "Na3Y2MnS6", "space_group": "C2/m", "property": "electric field gradients and quadrupole couplings", "method": {"name": "r²SCAN", "program": "dft", "known_error": "In our tests on 74 crystals, none a known magnet or with a U, 83 quadrupole couplings lay typically 10% from the measured ones, but small ones can be far off, and in four salts with nearly degenerate d orbitals Fe's Mössbauer splittings were mostly 1.6 to 3 times too large."}, "notes": ["The gradients are for atoms at rest. Vzz is the tensor's principal value of largest size. A coupling is the size of eQVzz/h, for the isotope's tabulated quadrupole moment Q (Stone, IAEA, INDC(NDS)-0833, 2021). A site's number counts its element's sites in the structure's order.", "The gradients are those of the magnetic state, whose order, uneven filling of the orbitals or slight distortion can give a site a gradient or an asymmetry that the structure's symmetry forbids. Where it makes a site's atoms differ, the largest is given. An NQR line leaves out the hyperfine field of that order, which would split it.", "The remaining notes are on the crystal's structure and ground state.", "r²SCAN can choose the wrong magnetic order, or give one to a crystal that really has none."], "caution": "The crystal's structure or ground state is in some doubt; see the notes after the results.", "values": {"sites": {"Na1": {"Vzz_1e21_V_per_m2": 1.13, "asymmetry": 0.35, "Vzz_axis": "towards a neighbouring S", "isotope": "23Na", "quadrupole_coupling_size_MHz": 2.83, "highest_NQR_line_MHz": 1.44}, "Na2": {"Vzz_1e21_V_per_m2": -0.52, "asymmetry": 0.05, "Vzz_axis": "at 18° to its shortest bond (to S)", "isotope": "23Na", "quadrupole_coupling_size_MHz": 1.31, "highest_NQR_line_MHz": 0.655}, "Y": {"Vzz_1e21_V_per_m2": -2.98, "asymmetry": 0.72}, "Mn": {"Vzz_1e21_V_per_m2": 3.32, "asymmetry": 0.12, "isotope": "55Mn", "quadrupole_coupling_size_MHz": 26.5, "highest_NQR_line_MHz": 7.92}, "S1": {"Vzz_1e21_V_per_m2": 8.75, "asymmetry": 0.02, "isotope": "33S", "quadrupole_coupling_size_MHz": 14.7, "highest_NQR_line_MHz": 7.34}, "S2": {"Vzz_1e21_V_per_m2": 4.34, "asymmetry": 0.31, "isotope": "33S", "quadrupole_coupling_size_MHz": 7.29, "highest_NQR_line_MHz": 3.7}}}, "structure": {"cell": {"a": 6.648, "b": 11.666, "c": 6.96, "beta": 108.19}, "sites": [["Na", "2a", 0, 0, 0], ["Na", "4g", 0, 0.3319, 0], ["Y", "4h", 0, 0.1692, 0.5], ["Mn", "2d", 0, 0.5, 0.5], ["S", "4i", 0.2707, 0, 0.7092], ["S", "8j", 0.2368, 0.3412, 0.7276]], "relaxed_in": "r²SCAN", "starting_structure": "a calculated one from the Alexandria database"}, "ground_state": {"method": "r²SCAN", "program": "dft", "energy_above_hull_meV_per_atom": 53, "magnetic_order": "ferromagnetic", "kind_of_order_is_decided_in_this_method": false}, "notes_on_the_results": {"notes": ["The remaining notes are on the crystal's structure and ground state.", "The magnetic order is undecided, since the lowest states are too close to rank with confidence.", "The gap depends on the order: in r²SCAN and on the same k-points, another state, with opposed spins and no net moment, has a gap of 0.26 eV.", "Calculated moments can open a gap as narrow as this crystal's in one that is really a metal, as r²SCAN's do in TaSe₂, though a real gap may also be wider."]}, "run_times": {"this_property": ["r²SCAN single point with electric field gradients, 2 runs (12 atoms, spin-polarised): 40 s (360 k-points) and 84 s (768 k-points) on 16 vCPUs (Intel Xeon)."]}}